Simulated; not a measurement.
{"film": "amorphous In–Ga–Zn oxide (In:Ga:Zn = 1:1:2)", "defect": "one H in an oxygen vacancy", "method": "Plane-wave PAW DFT in VASP 6.6.1, with the potentials In_d, Ga_d_GW, Zn, O and H, at 450 eV, in a periodic amorphous cell of about 72 metal atoms, made self-consistent at the one k-point (¼, ¼, ¼). Each run begins with a rough one in PBEsol, which in a charged cell gives a BRMIX warning, as it starts from neutral atoms. Every run is a single point at a structure that r²SCAN relaxed in our DFT code, in a cell that a learned potential had quenched. A defect's structure is a minimum from a search about one site. It needn't be the lowest there, nor its charge the stable one. The cell has one defect for about 100 O, and a uniform background cancels any charge. Its O are matched to the perfect film's by the least movement, which also names any vacant site, and a distance from the defect is from the nearest of that site and its H. r²SCAN and LAK are meta-GGAs, and HSE06 is a screened hybrid. A hyperfine coupling, as ESR or ENDOR sees it, is between the cell's one unpaired electron and a nucleus, with the atoms at rest, scalar relativity and no spin–orbit coupling. It has an isotropic (Fermi contact) part and a dipolar one, and its principal values include both. The core's polarisation is included for O, and left out for the metals. The nuclear g-factors are 5.586 for ¹H, −0.758 for ¹⁷O, 1.231 for ¹¹⁵In, 1.344 for ⁶⁹Ga and 0.350 for ⁶⁷Zn, from PySCF's table. An atom's spin is that within its own sphere, so the atoms' spins add up to less than one, and H's small sphere holds only about 37% of a neutral H atom's. The spread is the share of the atoms over which the spin lies, by the participation ratio of their spins' sizes. The pattern's standard deviation is that in field of all the ESR lines together, resolved splittings included, from the couplings of all the cell's In, Ga and H, taken as those isotopes, over all directions, at a g of 2 and in a much greater field. It isn't one line's width, and where one nucleus gives most of it, ESR may see separate lines. In, Ga and Zn count as bonded to O within 2.65, 2.35 and 2.5 Å, and to H within 2.45, 2.2 and 2.25, and H to O within 1.3.", "film's_making": "The film is modelled by 8 cubic, periodic and stoichiometric cells of 162 atoms, with no surface and no hydrogen of their own. A learned potential cooled each from a melt, at 30 K/ps from 1,900 to 700 K, at no pressure. Most compositions were cooled more slowly, but those like this one then tend to crystallise. r²SCAN relaxed the cells to zero pressure, though a cube keeps a shear stress of about 1 GPa, and aged them: it put a vacancy (neutral, and +2) or a proton at each O, or a hydride beside each metal atom, relaxed, undid that and relaxed again, and kept any form that was over 0.04 eV lower with no O–O or metal–metal bond. A wider search can still find lower ones. A sputtered or ALD film isn't made so, and its structure may differ.", "known_errors": "Such a form is almost never the stable one, and many sites have none. Of about 2,100, 99% lay over the mean of the two neighbouring charges in HSE06, and a neutral H atom by 1.7 to 3.2 eV. In eight small radicals in r²SCAN, each element's largest principal values were on average within 3% of those of PySCF with all electrons. In another, whose spin lies in a p orbital of O, r²SCAN's isotropic part there was 50% too large, and HSE06's 4%. At a Zn with spin in its d shell, the core's term that is left out can exceed the isotropic coupling. In six defects' cells in r²SCAN, four k-points moved the largest isotropic coupling by at most 3%, though in three the gap closed, so a larger cell, which wasn't tried, might not hold the electron so. LAK's and HSE06's values are at r²SCAN's structure, and would differ at their own. No second code has repeated a film.", "lab_check": "Against the largest principal values at ten nuclei, of interstitial Zn in ZnSe, H in CaF₂, muonium in MgO and the radicals ZnH, GaO and InO, HSE06's median miss was 5%, with eight within 30%, which passes our bars of 15% and three quarters. r²SCAN's was 5%, and LAK's 6%. But the only Ga and In among them, in GaO and InO, were 46 and 68% too small in HSE06, 30 and 44% in r²SCAN, and 10 and 12% in LAK. We found no measured coupling of a vacancy, or in a film.", "series": "Hyperfine couplings: single H atoms in oxygen vacancies in amorphous In–Ga–Zn oxide (In:Ga:Zn = 1:1:2)", "cell": {"name": "cell 4, site 107", "atoms_with_no_defect": "In18 Ga18 Zn36 O90", "side_Å": 12.73, "film's_density_g/cm³": 5.67}, "charge": "0", "hydrogen_is": "H on metal", "metals_about_the_vacant_site_in_the_perfect_film": "InZn2", "atoms_within_4_Å_of_the_defect_or_described_below,_by_their_numbers_in_this_cell,_xyz_in_Å": "the vacant site: 0.31 0.44 -0.27; H 161: 0.00 0.00 0.00; Zn 62: -0.97 -0.68 1.18; Zn 43: 1.15 -1.17 -0.35; O 142: 2.41 0.53 -1.65; Zn 55: 2.59 2.12 -0.54; O 111: 0.03 -2.64 -1.23; O 86: 2.35 -1.19 1.34; O 153: -2.29 0.55 1.91; In 11: -1.86 0.95 -2.34; O 105: -0.21 -2.10 2.23; O 110: -0.02 1.78 -3.06; O 92: -2.57 -1.72 0.42; O 116: 0.24 1.23 3.01; Zn 52: 1.49 0.52 -3.37; O 90: 2.85 1.89 1.45; O 98: -2.08 2.75 -1.34; In 12: -0.26 3.60 -1.65; O 73: 2.71 -2.16 -1.17; Ga 26: -1.45 1.97 2.73; In 14: -3.67 0.24 0.26; Zn 64: -1.83 -3.17 -0.65; Ga 24: 1.59 -2.09 2.75; O 126: 1.75 3.87 -1.10; Ga 31: 3.79 -0.71 -1.73; O 114: -1.79 -0.78 -3.49; In 1: -1.04 -0.72 -5.55; In 15: -5.73 0.61 -3.14", "about_this_form": ["In r²SCAN this form's highest filled level lies over the conduction edge or within 0.3 eV of it, so in a larger cell the band may take its electrons."], "electrons": "one more than O²⁻, OH⁻, H⁻ and H₂ need", "spin's_spread": {"r²SCAN": 0.06, "LAK": 0.055, "HSE06": 0.048}, "atom_with_the_most_spin_in_its_sphere": {"r²SCAN": "In 11", "LAK": "In 11", "HSE06": "In 11"}, "nuclei,_which_are_any_H_and_the_atoms_with_the_most_spin_or_contact_density": [{"nucleus": "¹H of atom 161", "neighbours_(and_how_many_O_each_metal_has)": "Zn at 1.67 Å (3 O), Zn at 1.68 Å (4 O); nearest O at 2.91 and 2.95 Å", "spin_in_s,_p_and_d": {"r²SCAN": "0.008 0.000 0.000", "LAK": "0.008 0.000 0.000", "HSE06": "0.006 0.000 0.000"}, "isotropic_coupling_MHz": {"r²SCAN": 31.4, "LAK": 32.8, "HSE06": 24.6}, "principal_values_MHz": {"r²SCAN": [29.3, 29.6, 35.2], "LAK": [30.7, 31.0, 36.8], "HSE06": [22.1, 22.4, 29.1]}}, {"nucleus": "¹¹⁵In of atom 11", "neighbours": "O at 2.06, 2.08, 2.14 and 2.26 Å; nearest metal Zn at 2.99 Å", "from_the_defect_Å": 3.03, "in_the_perfect_film": "O at 2.08, 2.08, 2.11, 2.19 and 2.31 Å; nearest metal Zn at 3.08 Å", "moved_from_there_Å": 0.98, "spin_in_s,_p_and_d": {"r²SCAN": "0.079 0.058 0.017", "LAK": "0.085 0.067 0.014", "HSE06": "0.094 0.060 0.019"}, "isotropic_coupling_MHz": {"r²SCAN": 2489, "LAK": 2592, "HSE06": 2663}, "principal_values_MHz": {"r²SCAN": [2422, 2428, 2617], "LAK": [2518, 2519, 2739], "HSE06": [2591, 2592, 2805]}}, {"nucleus": "¹⁷O of atom 98", "neighbours_(and_how_many_O_each_metal_has)": "In at 2.03 Å (5 O), In at 2.06 Å (4 O), Zn at 2.06 Å (5 O)", "from_the_defect_Å": 3.49, "in_the_perfect_film": "Zn at 2.03 Å (5 O), In at 2.04 Å (5 O), In at 2.08 Å (5 O)", "moved_from_there_Å": 0.38, "spin_in_s,_p_and_d": {"r²SCAN": "0.008 0.082 0.000", "LAK": "0.008 0.087 0.000", "HSE06": "0.009 0.086 0.000"}, "isotropic_coupling_MHz": {"r²SCAN": -71, "LAK": -75, "HSE06": -75}, "principal_values_MHz": {"r²SCAN": [-55, -55, -103], "LAK": [-59, -60, -106], "HSE06": [-57, -58, -109]}}, {"nucleus": "¹¹⁵In of atom 14", "neighbours": "O at 2.07, 2.16, 2.17, 2.26 and 2.26 Å; nearest metal Ga at 2.91 Å", "from_the_defect_Å": 3.69, "in_the_perfect_film": "O at 2.08, 2.12, 2.12, 2.19 and 2.27 Å; nearest metal Zn at 3.09 Å", "moved_from_there_Å": 0.22, "spin_in_s,_p_and_d": {"r²SCAN": "0.033 0.025 0.009", "LAK": "0.033 0.027 0.009", "HSE06": "0.038 0.027 0.009"}, "isotropic_coupling_MHz": {"r²SCAN": 1017, "LAK": 928, "HSE06": 1060}, "principal_values_MHz": {"r²SCAN": [984, 986, 1081], "LAK": [891, 893, 1002], "HSE06": [1023, 1024, 1132]}}, {"nucleus": "¹⁷O of atom 114", "neighbours_(and_how_many_O_each_metal_has)": "Zn at 2.01 Å (4 O), In at 2.08 Å (4 O), In at 2.19 Å (6 O), In at 2.20 Å (6 O)", "from_the_defect_Å": 4.0, "in_the_perfect_film": "Zn at 1.97 Å (4 O), In at 2.08 Å (5 O), In at 2.21 Å (6 O), In at 2.22 Å (6 O)", "moved_from_there_Å": 0.18, "spin_in_s,_p_and_d": {"r²SCAN": "0.009 0.051 0.000", "LAK": "0.009 0.056 0.000", "HSE06": "0.010 0.053 0.000"}, "isotropic_coupling_MHz": {"r²SCAN": -82, "LAK": -82, "HSE06": -87}, "principal_values_MHz": {"r²SCAN": [-72, -72, -102], "LAK": [-72, -72, -102], "HSE06": [-76, -76, -108]}}, {"nucleus": "¹¹⁵In of atom 1", "neighbours": "O at 2.13, 2.14, 2.16, 2.19, 2.25 and 2.39 Å; nearest metal In at 2.98 Å", "from_the_defect_Å": 5.56, "in_the_perfect_film": "O at 2.11, 2.13, 2.14, 2.21, 2.32 and 2.37 Å; nearest metal In at 2.96 Å", "moved_from_there_Å": 0.07, "spin_in_s,_p_and_d": {"r²SCAN": "0.007 0.002 0.001", "LAK": "0.006 0.002 0.001", "HSE06": "0.006 0.002 0.001"}, "isotropic_coupling_MHz": {"r²SCAN": 207, "LAK": 167, "HSE06": 175}, "principal_values_MHz": {"r²SCAN": [204, 204, 213], "LAK": [163, 163, 173], "HSE06": [172, 172, 182]}}, {"nucleus": "¹¹⁵In of atom 15", "neighbours": "O at 2.13, 2.13, 2.16, 2.17 and 2.21 Å; nearest metal Zn at 2.95 Å", "from_the_defect_Å": 6.56, "in_the_perfect_film": "O at 2.12, 2.14, 2.16, 2.19, 2.22 and 2.50 Å; nearest metal Zn at 2.94 Å", "moved_from_there_Å": 0.14, "spin_in_s,_p_and_d": {"r²SCAN": "0.005 0.000 0.001", "LAK": "0.004 0.000 0.000", "HSE06": "0.005 0.000 0.001"}, "isotropic_coupling_MHz": {"r²SCAN": 153, "LAK": 111, "HSE06": 130}, "principal_values_MHz": {"r²SCAN": [152, 153, 155], "LAK": [110, 110, 112], "HSE06": [129, 130, 132]}}], "ESR_pattern's_standard_deviation_mT": {"whole": {"r²SCAN": 277.8, "LAK": 283.8, "HSE06": 295.5}, "without_the_nucleus_that_adds_most": {"r²SCAN": 109.0, "LAK": 98.3, "HSE06": 112.0}}, "run_times": ["r²SCAN single point with spin, and hyperfine couplings, in VASP (162 atoms): 2,809 s on 16 vCPUs (AMD EPYC).", "LAK single point with spin, and hyperfine couplings, in VASP (162 atoms): 2,386 s on 16 vCPUs (AMD EPYC).", "HSE06 single point with spin, and hyperfine couplings, in VASP (162 atoms): 4,346 s on 32 vCPUs (Intel Xeon)."]}